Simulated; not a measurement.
{"formula": "Ca5Cr3O12Cl", "space_group": "P6_3", "property": "band gap and magnetic moments under pressure", "method": {"name": "r²SCAN+U (U = 1 eV on Cr), from cells of slightly less and more volume with the shape and atoms relaxed, at 0 K", "program": "dft", "known_error": "In our tests of r²SCAN on nine mostly stiff crystals without moments, the gap's dE/d ln V was on average 1.0 eV from the measured one and its dE/dP 7 meV per GPa, though a soft crystal's error per GPa can be many times that, and those tests say nothing of a magnet's slopes."}, "notes": ["The remaining notes are on the crystal's structure and ground state.", "r²SCAN+U can choose the wrong magnetic order, or give one to a crystal that really has none."], "caution": "Some of these results are doubtful; see the notes after them.", "structure": {"cell": {"a": 10.174, "c": 6.709}, "sites": [["Ca", "2b", "1/3", "2/3", 0], ["Ca", "2b", "1/3", "2/3", 0.4986], ["Ca", "6c", 0.0336, 0.2778, 0.75], ["Cr", "6c", 0.0302, 0.6187, 0.7531], ["Cl", "2a", 0, 0, 0.3535], ["O", "6c", 0.0854, 0.7403, 0.5562], ["O", "6c", 0.0933, 0.7363, 0.9525], ["O", "6c", 0.1439, 0.5372, 0.7472], ["O", "6c", 0.1509, 0.5208, 0.2507]], "relaxed_in": "r²SCAN+U (U = 1 eV on Cr)", "starting_structure": "a calculated one from the Materials Project"}, "values": {"gap_slope_with_pressure_meV_per_GPa": null, "gap_slope_with_log_volume_eV": null, "least_direct_gap_slope_with_log_volume_eV": null, "log_moment_slope_with_log_volume": null, "hydrostatic_bulk_modulus_GPa": null}, "ground_state": {"method": "r²SCAN+U", "program": "dft", "energy_above_hull_meV_per_atom": 3, "band_gap_eV": 0.62, "magnetic_order": "ferrimagnetic", "kind_of_order_is_decided_in_this_method": false}, "notes_on_the_results": {"notes": ["Under pressure the structure rearranges, with atoms moving by up to 0.33 Å, so the numbers that follow may be far off, and don't count as results. With 2% less and more volume (steps of 0.02 in ln V), and the shape and atoms relaxed, in the same magnetic order, the pressure changes by +1.19 and −1.12 GPa, which is a bulk modulus of 57.8 GPa. Each 1% of volume changes a by 0.39% and c by 0.21%. The r²SCAN+U gap changes by −6 meV when squeezed and by 0 meV when stretched, so dE/d ln V is 0.17 eV and dE/dP is −2.9 meV per GPa. The least direct gap changes by −4 meV when squeezed and by +2 meV when stretched, so its dE/d ln V is 0.14 eV and its dE/dP is −2.3 meV per GPa. The integral of the spin density's size, which is 0.18 μB per atom, changes by −0.18% when squeezed and by +0.20% when stretched, so d ln m/d ln V is 0.10. The net moment doesn't change.", "Its elastic constants didn't settle whether the structure is mechanically stable, and these results are for it with its symmetry kept.", "The remaining notes are on the crystal's structure and ground state.", "The crystal's relaxation began in space group P6_3/m with 42 atoms in the primitive cell, and didn't keep that symmetry.", "The magnetic order is undecided, since the lowest states are too close to rank with confidence.", "In our tests on oxides of tetravalent or pentavalent Cr, so narrow a gap in r²SCAN with a U was typically a quarter of HSE06's. So it may be several times too narrow, though the only one that we could set against measurement was too wide."]}, "run_times": {"this_property": ["r²SCAN+U relaxation in a fixed cell, 7 runs (42 atoms, 72 k-points, spin-polarised): from 3.0 min (5 steps) to 15 min (8 steps) on 16 vCPUs, summing to 59 min.", "r²SCAN+U single point with band energies, 3 runs (42 atoms, 72 k-points, spin-polarised): from 95 s to 1.8 min (both of those: bands at 43 k-points) on 16 vCPUs (AMD EPYC), summing to 5.0 min.", "Together these used 17 vCPU-hours."]}}